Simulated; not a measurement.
{"subject": "Segregation of Al to the coincidence interface of Mo(110) with N-terminated wurtzite AlN(000-1)", "series": ["Guests at the coincidence interface of Mo(110) with N-terminated wurtzite AlN(000-1), in which the guest changes", "Al at the interfaces of Mo (bcc), in which the other material or the faces that meet changes"], "method": "Plane-wave PAW r²SCAN, at a cutoff of 510 eV, with no spin–orbit coupling, zero-point energy or entropy. The periodic cell has 152 sites and one guest for every 0.84 nm² of the interface, 8.2 Å from its images. Its size is fixed, and its second interface, whose atoms are held, is 13.3 Å away across the Mo. The learned potential PET-MAD proposed forms at the interface from 27 starts. r²SCAN relaxed 8 of those forms, mostly the likeliest to be lowest. The perfect crystal, in a cell of 128 sites, was searched likewise. The starts had the guest both on sites and in holes, and an atom that it replaces goes to the perfect crystal. A guest beside a vacancy wasn't tried, and a large one may lie lower there. Nor was it tried on the sites of the AlN or inside that, where it may lie lower. Relaxations ran to 0.015 eV/Å, looser than the program's default, on 5 k-points with a Gaussian smearing of 0.25 eV. Each energy is a single point on 30 k-points, at a smearing of 0.15 eV, with a search for lower electronic states, extrapolated to no smearing. In those the program solves a few k-points and interpolates to the rest, which isn't its default, and the search's trials take a coarser mesh. The other cells' meshes are about as dense. The other methods are such single points on r²SCAN's lowest structures, scaled to their own volume of Mo: PBEsol (480 eV, lengths × 0.9932) and RPBE (480 eV, lengths × 1.008). Neighbours are an element's atoms up to 1.25 times as far as its nearest. A segregation energy is a form's energy less that of the guest's lowest form in the perfect crystal, so a negative one means that the interface binds it. Whether the guest would dissolve or precipitate isn't tested.", "known_errors": "In our tests on 6 cases at interfaces, twice the area moved the lowest segregation energy by 0.04 eV on average (8% of the mean size, and at most 0.11 eV), and the change in the work of separation by 0.07 eV on average (8% of the mean size, and at most 0.18 eV). Harder searches on other potentials found a form over 0.05 eV lower, in the bulk or at the interface, in none of 20 random cases, and on the faces in 4 of 20. None of those tests had a compound wire or SiO2. ", "lab_check": "Too few measurements could be compared to pass or fail our segregation energies at interfaces. Against the only one, a loosely measured enthalpy at Al's interface with Al₂O₃, r²SCAN bound the guest too weakly, by 57% of the measured size.", "clean_interface": {"method": "r²SCAN", "surface_cells_of_wire_and_partner": [6, 5], "angle_between_their_shortest_lattice_vectors_deg": 19.5, "wire_strain_percent": 0, "partner_principal_strains_percent": [1.4, -0.6], "wire_thickness_A": 13.3, "partner_thickness_A": 10.4, "wire_atoms_in_a_full_layer": 12, "wire_atoms_added_at_the_interface": 0, "wires_outer_layers": [{"atoms": 12, "spacing_from_the_partners_first_layer_A": 2.01}], "pairs_across_the_interface": {"Mo-Al": {"shortest_A": 2.73, "within_3.3_A": {"pairs_per_nm2": 21.4, "mean_A": 2.97}}, "Mo-N": {"shortest_A": 2.14, "within_2.7_A": {"pairs_per_nm2": 21.4, "mean_A": 2.39}}}, "work_of_separation_J_m2": 4.03, "work_of_parting_one_layer_within_the_wire_J_m2": 5.54, "found_by": "learned potentials' searches over translations and the number of the wire's atoms, with the lowest forms relaxed in r²SCAN. The orientation and termination were chosen, and the interface was kept sharp."}, "in_the_perfect_crystal": [{"form": "in place of Mo", "r²SCAN": {"site_without_the_guest": {"neighbours": "14 Mo at a mean 2.91 Å", "Voronoi_volume_A3": 15.6}, "guest_to_neighbours_A": {"Mo": [2.76, 2.76, 2.76, 2.76, 2.76, 2.76, 2.76, 2.76, 3.11, 3.11, 3.11, 3.11, 3.11, 3.11]}, "guest_Voronoi_volume_A3": 15.9, "largest_move_of_the_host_A": 0.04, "guest_Bader_charge_e": 1.03}}], "at_the_interface": [{"form": "in place of Mo, 1.0 Å from the plane", "such_places_per_nm2": 2.37, "r²SCAN": {"site_without_the_guest": {"neighbours": "2 N at a mean 2.58 Å, 10 Mo at a mean 2.89 Å and 3 Al at a mean 3.22 Å", "Voronoi_volume_A3": 15.0}, "guest_to_neighbours_A": {"N": [2.15], "Mo": [2.69, 2.7, 2.72, 2.75, 2.87, 2.9, 2.98, 3.11, 3.12, 3.22]}, "guest_Voronoi_volume_A3": 15.1, "largest_move_of_the_host_A": 0.19, "guest_Bader_charge_e": 1.27, "segregation_energy_eV": -0.14}}, {"form": "in place of Mo, 1.0 Å from the plane", "such_places_per_nm2": 2.37, "r²SCAN": {"site_without_the_guest": {"neighbours": "1 N at a mean 2.14 Å and 10 Mo at a mean 2.88 Å", "Voronoi_volume_A3": 15.0}, "guest_to_neighbours_A": {"N": [1.97]}, "guest_Voronoi_volume_A3": 15.2, "largest_move_of_the_host_A": 0.11, "guest_Bader_charge_e": 1.35, "segregation_energy_eV": -0.12}}, {"form": "in place of Mo, 1.0 Å from the plane", "such_places_per_nm2": 2.37, "r²SCAN": {"site_without_the_guest": {"neighbours": "1 N at a mean 2.19 Å, 9 Mo at a mean 2.84 Å and 3 Al at a mean 3.22 Å", "Voronoi_volume_A3": 15.1}, "guest_to_neighbours_A": {"N": [2.03], "Mo": [2.71, 2.72, 2.77, 2.79, 2.82, 2.84, 3.08, 3.1, 3.23, 3.38]}, "guest_Voronoi_volume_A3": 15.2, "largest_move_of_the_host_A": 0.1, "guest_Bader_charge_e": 1.27, "segregation_energy_eV": -0.11}}, {"form": "in place of Mo, 1.0 Å from the plane", "such_places_per_nm2": 2.37, "r²SCAN": {"site_without_the_guest": {"neighbours": "2 N at a mean 2.50 Å, 10 Mo at a mean 2.88 Å and 2 Al at a mean 3.09 Å", "Voronoi_volume_A3": 14.8}, "guest_to_neighbours_A": {"N": [2.56, 2.74], "Mo": [2.61, 2.65, 2.71, 2.76, 2.79, 2.81, 2.99, 3.0, 3.03, 3.03], "Al": [2.87, 3.53]}, "guest_Voronoi_volume_A3": 15.1, "largest_move_of_the_host_A": 0.15, "guest_Bader_charge_e": 1.21, "segregation_energy_eV": 0.03}}, {"form": "in place of Mo, 3.2 Å from the plane (the roomiest site)", "such_places_per_nm2": 2.37, "r²SCAN": {"site_without_the_guest": {"neighbours": "14 Mo at a mean 2.90 Å", "Voronoi_volume_A3": 15.6}, "guest_to_neighbours_A": {"Mo": [2.74, 2.75, 2.75, 2.75, 2.76, 2.76, 2.77, 2.82, 2.98, 3.01, 3.09, 3.12, 3.12, 3.15]}, "guest_Voronoi_volume_A3": 15.8, "largest_move_of_the_host_A": 0.1, "guest_Bader_charge_e": 1.02, "segregation_energy_eV": 0.04}}, {"form": "in place of Mo, 3.2 Å from the plane", "such_places_per_nm2": 2.37, "r²SCAN": {"site_without_the_guest": {"neighbours": "14 Mo at a mean 2.90 Å", "Voronoi_volume_A3": 15.5}, "guest_to_neighbours_A": {"Mo": [2.72, 2.73, 2.74, 2.75, 2.75, 2.76, 2.77, 2.77, 3.06, 3.08, 3.09, 3.12, 3.12, 3.16]}, "guest_Voronoi_volume_A3": 15.7, "largest_move_of_the_host_A": 0.1, "guest_Bader_charge_e": 1.03, "segregation_energy_eV": 0.04}}, {"form": "in place of Mo, 1.0 Å from the plane (the tightest site)", "such_places_per_nm2": 2.37, "r²SCAN": {"site_without_the_guest": {"neighbours": "2 N at a mean 2.46 Å, 10 Mo at a mean 2.87 Å and 1 Al at a mean 2.76 Å", "Voronoi_volume_A3": 14.7}, "guest_to_neighbours_A": {"N": [2.49, 2.66], "Mo": [2.61, 2.65, 2.74, 2.75, 2.81, 2.89, 2.99, 2.99, 3.05, 3.1], "Al": [2.84]}, "guest_Voronoi_volume_A3": 15.1, "largest_move_of_the_host_A": 0.09, "guest_Bader_charge_e": 1.1, "segregation_energy_eV": 0.1}}], "lowest_form": {"segregation_energy_eV": {"r²SCAN": -0.14, "PBEsol": -0.16, "RPBE": -0.21}, "agreement": "The methods agree on the sign. In r²SCAN, PBEsol and RPBE the interface binds the guest. They span 0.07 eV, or 33% of the largest."}, "structure": {"about": "The lowest form at the interface, relaxed in r²SCAN, in Å, from the guest outwards. The interface is normal to z.", "cell": [[-2.729, 7.718, 0.0], [-10.914, 0.0, 0.0], [-1.044, -0.661, 23.784]], "atoms": "Al 0.00 0.00 0.00; N 0.46 -0.90 1.89; Mo 0.71 -2.60 -0.02; Mo -2.69 0.22 -0.02; Mo -1.01 -1.15 -2.25; Mo 0.84 1.44 -2.19; Mo 2.86 0.19 -0.01; Mo -0.96 2.74 -0.04; N 0.45 2.20 1.93; Al 1.36 0.63 2.58; Mo 1.71 -1.13 -2.17; Al -1.34 -0.91 2.60; Mo -2.01 -2.38 -0.01; Mo 1.62 2.67 -0.02; N -2.31 0.60 2.11; Mo -1.88 1.44 -2.18; Al -1.36 2.14 2.60; Al 1.42 -2.44 2.60; N 3.16 0.59 2.12; N -2.22 -2.46 2.11; Mo 3.46 -2.42 0.02; Mo -0.11 -3.71 -2.21; Mo 3.58 1.45 -2.17; Mo -0.09 0.15 -4.43; Mo -3.73 -1.14 -2.23; N 3.22 -2.47 2.12; Mo -3.82 2.66 -0.02; N -2.22 3.70 1.86; N 1.37 0.62 4.48; Al 1.41 3.72 2.59; N -1.32 -0.93 4.51; Al -4.10 0.61 2.58; Al 4.12 -0.93 2.62; Mo 2.61 -3.72 -2.19; Mo 0.83 -2.42 -4.42; Mo 4.47 -1.13 -2.22; Mo 2.64 0.15 -4.42; N -1.33 2.17 4.48; Mo -2.86 -3.72 -2.17; Al 0.47 -0.92 5.10; Mo -2.83 0.15 -4.44; N 3.25 3.70 1.88; Mo -1.00 2.73 -4.43; N 1.38 -2.47 4.48; Al 4.10 2.14 2.61; Mo -4.62 1.43 -2.21; Al -4.02 -2.47 2.62; Mo -1.90 -2.41 -4.44; Mo 5.44 0.05 -0.03; N -5.00 -0.96 1.97; Mo 1.72 2.73 -4.41; Al 0.47 2.16 5.09; Al -2.27 0.62 5.07; N -5.02 2.19 1.93; N 1.42 3.69 4.48; Al 3.19 0.61 5.07; Al -4.06 3.72 2.59; Al -2.24 -2.48 5.08; N -4.09 0.62 4.48; Mo 3.54 -2.41 -4.44; N 4.13 -0.93 4.52; Mo -3.73 2.73 -4.42; N 4.12 2.17 4.49; Al 3.21 -2.48 5.08; N -4.07 -2.48 4.50; Mo 6.11 -2.48 0.00; Al -2.26 3.70 5.10; Mo -0.99 -1.12 -6.65; Mo 4.46 2.73 -4.43; Mo 0.82 1.45 -6.65; Mo 5.34 -3.70 -2.21; Mo 5.36 0.15 -4.43; Mo 1.73 -1.12 -6.66; Mo -6.40 2.78 -0.03; N 0.47 -0.93 6.99; N -4.04 3.69 4.48; Mo -1.91 1.45 -6.66; Al 3.20 3.70 5.11; Al -4.99 -0.93 5.10; N 0.47 2.15 6.98; N -2.27 0.61 6.96; Al -4.98 2.16 5.09; Mo 3.54 1.45 -6.65; N 3.19 0.61 6.96; Mo -3.72 -1.12 -6.66; Al 1.39 0.61 7.58; Al -1.35 -0.94 7.56; N -2.27 -2.50 6.98; Mo -0.09 4.02 -6.65; Al -1.34 2.15 7.58; Mo 6.28 -2.42 -4.42; N 3.18 -2.50 6.98; N 0.46 -4.02 6.99; Mo 4.46 -1.12 -6.65; Al 1.38 -2.48 7.59; Mo 2.64 4.02 -6.67; Mo -4.64 1.46 -6.66; Mo -2.82 4.02 -6.66; Al -4.06 0.61 7.58; N -4.99 -0.93 6.99; Al 4.11 -0.94 7.56; Al -1.34 -4.03 7.60; N -4.99 2.15 6.98; Mo -0.08 0.18 -8.87; Al 4.12 2.15 7.58; Al -4.08 -2.48 7.59; Mo 0.82 -2.41 -8.89; Mo 2.64 0.17 -8.87; Mo -2.82 0.17 -8.87; Mo -1.01 2.75 -8.90; Mo -1.89 -2.41 -8.90; Mo 1.73 2.76 -8.89; Al 4.11 -4.03 7.60; Mo -5.55 4.02 -6.66; N -1.35 -0.97 9.44; N 1.41 0.61 9.47; N -1.32 2.14 9.47; Mo 3.57 -2.41 -8.90; N 1.37 -2.48 9.49; N 5.92 -4.02 7.00; Mo -3.73 2.75 -8.89; Al 0.44 -0.91 10.10; N -4.05 0.61 9.47; Mo 4.45 2.75 -8.90; N 4.11 -0.97 9.44; Al -2.22 0.58 10.10; Mo 5.38 0.18 -8.87; Al 0.47 2.12 10.16; N -1.34 -4.05 9.52; N 4.14 2.14 9.47; Al 3.24 0.58 10.10; N -4.09 -2.48 9.49; Al -2.29 -2.51 10.11; Al 3.17 -2.51 10.11; Al 0.47 -4.04 10.12; Mo -0.95 -1.04 -11.04; N 4.12 -4.05 9.52; Mo 6.27 -2.41 -8.89; Mo 0.79 1.41 -11.08; Mo 1.77 -1.12 -11.06; Mo -1.95 1.48 -11.04; Al -5.02 -0.91 10.10; Al -4.99 2.12 10.16; Mo 3.51 1.48 -11.04; Mo -3.68 -1.12 -11.06; Mo -0.09 4.01 -11.05; Mo 4.51 -1.04 -11.04; Mo -4.67 1.41 -11.08; Mo 2.64 4.08 -11.17; Mo -2.81 4.08 -11.17; Al 5.93 -4.04 10.12; Mo -5.55 4.01 -11.05"}, "run_times": ["relaxations with the learned potential PET-MAD, which propose the guest's sites, 2 runs (128 to 152 atoms): 113 to 209 s each on 16 vCPUs (AMD EPYC).", "r²SCAN relaxation, 14 runs (128 to 152 atoms): 151 to 1,127 s each on 8 vCPUs (AMD EPYC, Intel Xeon).", "r²SCAN single point, with a search for lower electronic states, in the DFT code, 2 runs (128 to 152 atoms): 35 to 43 s each on one H200.", "r²SCAN single point, with a search for lower electronic states, in the DFT code, 8 runs (128 to 152 atoms): 559 to 1,190 s each on 16 vCPUs (AMD EPYC, Intel Xeon).", "PBEsol stresses of the perfect crystal, for its lattice, in the DFT code (1 atoms): 5 s on 16 vCPUs (AMD EPYC).", "PBEsol single point, with a search for lower electronic states, in the DFT code, 2 runs (128 to 152 atoms): 22 to 37 s each on one H200.", "PBEsol single point, with a search for lower electronic states, in the DFT code (128 atoms): 269 s on 16 vCPUs (AMD EPYC).", "RPBE stresses of the perfect crystal, for its lattice, in the DFT code (1 atoms): 4 s on 16 vCPUs (AMD EPYC).", "RPBE single point, with a search for lower electronic states, in the DFT code, 2 runs (128 to 152 atoms): 24 to 29 s each on one H200.", "RPBE single point, with a search for lower electronic states, in the DFT code (128 atoms): 164 s on 16 vCPUs (AMD EPYC).", "PBEsol single point, with a search for lower electronic states, in the DFT code (152 atoms): 26 s on one H100.", "RPBE single point, with a search for lower electronic states, in the DFT code (152 atoms): 22 s on one H100."]}